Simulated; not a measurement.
{"formula": "CaY2Ge4O12", "space_group": "Cmme", "property": "infrared spectrum", "method": {"name": "r²SCAN, from the harmonic vibrations at Γ and the Born charges", "program": "dft", "known_error": "In our tests of r²SCAN on 200 measured infrared and Raman lines of 41 crystals, half of the frequencies were within 1.6% and nine in ten within 7%, soft ones worst, but no intensity was compared with a measurement."}, "notes": ["By symmetry, the optical modes are 13Ag + 12B1g + 13B2g + 13B3g, seen in Raman spectra alone; 17B1u + 15B2u + 15B3u, seen in infrared spectra alone; and 13Au, seen in neither.", "Only a few kinds of bond are examined in naming a mode's motion, so it may also stretch others.", "The lines are at their harmonic, transverse frequencies. Stability away from Γ wasn't calculated. Intensities are areas, averaged over directions and for a mole of the formula as it's written. A relative one has the largest as 100, and is null where symmetry forbids the line. Brackets give the direction of the field that is absorbed. Only the main shares of the kinetic energy are given.", "The remaining notes are on the crystal's structure and ground state.", "The gap in r²SCAN is typically 20 to 30% too narrow, by our tests."], "caution": "Some of these results are doubtful; see the notes after them.", "structure": {"cell": {"a": 14.159, "b": 14.182, "c": 5.071}, "sites": [["Ca", "4c", 0, 0, 0], ["Y", "4a", 0.25, 0, 0], ["Y", "4e", 0.25, 0.25, 0], ["Ge", "16o", 0.1141, 0.1356, 0.4959], ["O", "8m", 0, 0.1304, 0.6478], ["O", "8n", 0.126, 0.25, 0.336], ["O", "16o", 0.1224, 0.0546, 0.2465], ["O", "16o", 0.1927, 0.1347, 0.7572]], "relaxed_in": "r²SCAN", "starting_structure": "a calculated one from the Materials Project"}, "values": {"infrared_active_lines": 47, "strongest_line_cm-1": 777, "its_intensity_km_per_mol": 2357, "total_intensity_km_per_mol": 13164, "highest_polar_longitudinal_frequency_cm-1": 890, "lines": [{"frequency_cm-1": 67, "symmetry": "B1u (∥ c)", "relative_intensity": 4, "raman_active": false, "kinetic_energy": "Y 57%, Ca 20%"}, {"frequency_cm-1": 77, "symmetry": "B1g", "relative_intensity": null, "raman_active": true, "kinetic_energy": "O 57%, Y 27%, Ge 16%"}, {"frequency_cm-1": 90, "symmetry": "B3u (∥ a)", "relative_intensity": 0, "raman_active": false, "kinetic_energy": "Y 74%, Ge 17%"}, {"frequency_cm-1": 95, "symmetry": "B3g", "relative_intensity": null, "raman_active": true, "kinetic_energy": "Ge 66%, O 26%", "motion": "shifts Ge₄O₁₂ groups"}, {"frequency_cm-1": 97, "symmetry": "B2u (∥ b)", "relative_intensity": 0, "raman_active": false, "kinetic_energy": "Ca 48%, Ge 21%, O 20%"}, {"frequency_cm-1": 106, "symmetry": "Au", "relative_intensity": null, "raman_active": false, "kinetic_energy": "Ge 70%, O 24%", "motion": "turns Ge₄O₁₂ groups"}, {"frequency_cm-1": 111, "symmetry": "B2g", "relative_intensity": null, "raman_active": true, "kinetic_energy": "Ge 66%, O 26%", "motion": "shifts Ge₄O₁₂ groups"}, {"frequency_cm-1": 115, "symmetry": "B3u (∥ a)", "relative_intensity": 3, "raman_active": false, "kinetic_energy": "Y 51%, O 30%, Ge 19%"}, {"frequency_cm-1": 116, "symmetry": "Au", "relative_intensity": null, "raman_active": false, "kinetic_energy": "Ge 64%, O 23%", "motion": "bends Ge₄O₁₂ groups"}, {"frequency_cm-1": 119, "symmetry": "B1u (∥ c)", "relative_intensity": 0, "raman_active": false, "kinetic_energy": "Ca 68%, Y 25%"}, {"frequency_cm-1": 122, "symmetry": "B2u (∥ b)", "relative_intensity": 9, "raman_active": false, "kinetic_energy": "Ca 45%, O 35%"}, {"frequency_cm-1": 128, "symmetry": "B1g", "relative_intensity": null, "raman_active": true, "kinetic_energy": "Ge 71%, O 26%", "motion": "bends Ge₄O₁₂ groups"}, {"frequency_cm-1": 140, "symmetry": "Au", "relative_intensity": null, "raman_active": false, "kinetic_energy": "O 46%, Y 27%, Ge 17%", "motion": "bends Ge₄O₁₂ groups"}, {"frequency_cm-1": 141, "symmetry": "Ag", "relative_intensity": null, "raman_active": true, "kinetic_energy": "Ge 58%, O 42%", "motion": "shifts Ge₄O₁₂ groups"}, {"frequency_cm-1": 143, "symmetry": "B1u (∥ c)", "relative_intensity": 2, "raman_active": false, "kinetic_energy": "Y 67%, O 19%"}, {"frequency_cm-1": 146, "symmetry": "B3g", "relative_intensity": null, "raman_active": true, "kinetic_energy": "O 47%, Ge 29%, Y 25%"}, {"frequency_cm-1": 146, "symmetry": "B2g", "relative_intensity": null, "raman_active": true, "kinetic_energy": "O 55%, Ge 30%, Y 15%", "motion": "turns Ge₄O₁₂ groups"}, {"frequency_cm-1": 152, "symmetry": "B1g", "relative_intensity": null, "raman_active": true, "kinetic_energy": "Ge 42%, Y 39%, O 19%"}, {"frequency_cm-1": 157, "symmetry": "B2u (∥ b)", "relative_intensity": 4, "raman_active": false, "kinetic_energy": "Y 52%, Ge 24%"}, {"frequency_cm-1": 175, "symmetry": "B1u (∥ c)", "relative_intensity": 17, "raman_active": false, "kinetic_energy": "O 70%, Y 23%", "motion": "bends Ge₄O₁₂ groups"}, {"frequency_cm-1": 177, "symmetry": "B3u (∥ a)", "relative_intensity": 6, "raman_active": false, "kinetic_energy": "Y 35%, Ca 24%, O 23%"}, {"frequency_cm-1": 184, "symmetry": "B1g", "relative_intensity": null, "raman_active": true, "kinetic_energy": "Ge 53%, O 37%", "motion": "bends Ge₄O₁₂ groups"}, {"frequency_cm-1": 190, "symmetry": "B1u (∥ c)", "relative_intensity": 2, "raman_active": false, "kinetic_energy": "O 51%, Ge 25%, Y 18%", "motion": "bends Ge₄O₁₂ groups"}, {"frequency_cm-1": 194, "symmetry": "B1u (∥ c)", "relative_intensity": 4, "raman_active": false, "kinetic_energy": "Ge 44%, O 39%", "motion": "bends Ge₄O₁₂ groups"}, {"frequency_cm-1": 196, "symmetry": "B2g", "relative_intensity": null, "raman_active": true, "kinetic_energy": "Y 42%, O 39%, Ge 20%"}, {"frequency_cm-1": 197, "symmetry": "Ag", "relative_intensity": null, "raman_active": true, "kinetic_energy": "O 87%", "motion": "bends Ge₄O₁₂ groups"}, {"frequency_cm-1": 201, "symmetry": "B2u (∥ b)", "relative_intensity": 0, "raman_active": false, "kinetic_energy": "O 43%, Ge 30%, Ca 16%", "motion": "bends Ge₄O₁₂ groups"}, {"frequency_cm-1": 201, "symmetry": "B3g", "relative_intensity": null, "raman_active": true, "kinetic_energy": "O 40%, Y 35%, Ge 25%"}, {"frequency_cm-1": 203, "symmetry": "B3u (∥ a)", "relative_intensity": 0, "raman_active": false, "kinetic_energy": "O 38%, Y 35%, Ge 24%"}, {"frequency_cm-1": 211, "symmetry": "Ag", "relative_intensity": null, "raman_active": true, "kinetic_energy": "Ge 52%, O 48%", "motion": "bends Ge₄O₁₂ groups"}, {"frequency_cm-1": 219, "symmetry": "B1u (∥ c)", "relative_intensity": 0, "raman_active": false, "kinetic_energy": "Y 44%, O 31%, Ca 20%"}, {"frequency_cm-1": 221, "symmetry": "Au", "relative_intensity": null, "raman_active": false, "kinetic_energy": "Y 35%, Ca 32%, O 25%"}, {"frequency_cm-1": 221, "symmetry": "B2u (∥ b)", "relative_intensity": 10, "raman_active": false, "kinetic_energy": "O 52%, Ge 24%, Ca 23%", "motion": "bends Ge₄O₁₂ groups"}, {"frequency_cm-1": 226, "symmetry": "B3u (∥ a)", "relative_intensity": 9, "raman_active": false, "kinetic_energy": "O 65%, Ge 30%", "motion": "bends Ge₄O₁₂ groups"}, {"frequency_cm-1": 234, "symmetry": "B3g", "relative_intensity": null, "raman_active": true, "kinetic_energy": "O 77%", "motion": "bends Ge₄O₁₂ groups"}, {"frequency_cm-1": 234, "symmetry": "B1u (∥ c)", "relative_intensity": 7, "raman_active": false, "kinetic_energy": "O 58%, Ca 33%", "motion": "bends Ge₄O₁₂ groups"}, {"frequency_cm-1": 241, "symmetry": "B2u (∥ b)", "relative_intensity": 3, "raman_active": false, "kinetic_energy": "O 54%, Y 27%", "motion": "bends Ge₄O₁₂ groups"}, {"frequency_cm-1": 248, "symmetry": "B2g", "relative_intensity": null, "raman_active": true, "kinetic_energy": "O 62%, Y 23%, Ge 15%", "motion": "bends Ge₄O₁₂ groups"}, {"frequency_cm-1": 250, "symmetry": "B1g", "relative_intensity": null, "raman_active": true, "kinetic_energy": "Ge 61%, O 21%, Y 18%", "motion": "bends Ge₄O₁₂ groups"}, {"frequency_cm-1": 252, "symmetry": "B3u (∥ a)", "relative_intensity": 0, "raman_active": false, "kinetic_energy": "Ge 33%, O 26%, Y 26%"}, {"frequency_cm-1": 254, "symmetry": "Au", "relative_intensity": null, "raman_active": false, "kinetic_energy": "Ge 57%, O 43%", "motion": "bends Ge₄O₁₂ groups"}, {"frequency_cm-1": 256, "symmetry": "B3g", "relative_intensity": null, "raman_active": true, "kinetic_energy": "Ge 66%, O 32%", "motion": "bends Ge₄O₁₂ groups"}, {"frequency_cm-1": 267, "symmetry": "Ag", "relative_intensity": null, "raman_active": true, "kinetic_energy": "O 96%", "motion": "bends Ge₄O₁₂ groups"}, {"frequency_cm-1": 267, "symmetry": "B2u (∥ b)", "relative_intensity": 20, "raman_active": false, "kinetic_energy": "O 42%, Y 41%"}, {"frequency_cm-1": 268, "symmetry": "B2g", "relative_intensity": null, "raman_active": true, "kinetic_energy": "Ge 74%, O 19%", "motion": "bends Ge₄O₁₂ groups"}, {"frequency_cm-1": 270, "symmetry": "B1g", "relative_intensity": null, "raman_active": true, "kinetic_energy": "O 86%", "motion": "bends Ge₄O₁₂ groups"}, {"frequency_cm-1": 274, "symmetry": "Ag", "relative_intensity": null, "raman_active": true, "kinetic_energy": "O 84%, Ge 16%", "motion": "bends Ge₄O₁₂ groups"}, {"frequency_cm-1": 279, "symmetry": "B3g", "relative_intensity": null, "raman_active": true, "kinetic_energy": "O 72%, Ge 18%", "motion": "bends Ge₄O₁₂ groups"}, {"frequency_cm-1": 283, "symmetry": "B2u (∥ b)", "relative_intensity": 14, "raman_active": false, "kinetic_energy": "O 81%, Ge 16%", "motion": "bends Ge₄O₁₂ groups"}, {"frequency_cm-1": 284, "symmetry": "B3u (∥ a)", "relative_intensity": 16, "raman_active": false, "kinetic_energy": "O 65%, Y 24%", "motion": "bends Ge₄O₁₂ groups"}, {"frequency_cm-1": 287, "symmetry": "B1u (∥ c)", "relative_intensity": 0, "raman_active": false, "kinetic_energy": "O 94%", "motion": "bends Ge₄O₁₂ groups"}, {"frequency_cm-1": 288, "symmetry": "B2g", "relative_intensity": null, "raman_active": true, "kinetic_energy": "O 81%, Ge 17%", "motion": "bends Ge₄O₁₂ groups"}, {"frequency_cm-1": 302, "symmetry": "Ag", "relative_intensity": null, "raman_active": true, "kinetic_energy": "Ge 58%, O 42%", "motion": "bends Ge₄O₁₂ groups"}, {"frequency_cm-1": 306, "symmetry": "B3u (∥ a)", "relative_intensity": 17, "raman_active": false, "kinetic_energy": "O 79%", "motion": "bends Ge₄O₁₂ groups"}, {"frequency_cm-1": 309, "symmetry": "Au", "relative_intensity": null, "raman_active": false, "kinetic_energy": "O 39%, Ca 34%, Ge 20%", "motion": "bends Ge₄O₁₂ groups"}, {"frequency_cm-1": 318, "symmetry": "B2u (∥ b)", "relative_intensity": 0, "raman_active": false, "kinetic_energy": "Ge 36%, O 32%, Ca 28%", "motion": "bends Ge₄O₁₂ groups"}, {"frequency_cm-1": 319, "symmetry": "B3g", "relative_intensity": null, "raman_active": true, "kinetic_energy": "O 88%", "motion": "bends Ge₄O₁₂ groups"}, {"frequency_cm-1": 322, "symmetry": "B2g", "relative_intensity": null, "raman_active": true, "kinetic_energy": "O 86%", "motion": "bends Ge₄O₁₂ groups"}, {"frequency_cm-1": 324, "symmetry": "Au", "relative_intensity": null, "raman_active": false, "kinetic_energy": "O 84%", "motion": "bends Ge₄O₁₂ groups"}, {"frequency_cm-1": 330, "symmetry": "B1u (∥ c)", "relative_intensity": 8, "raman_active": false, "kinetic_energy": "Ge 50%, Ca 20%, O 19%", "motion": "bends Ge₄O₁₂ groups"}, {"frequency_cm-1": 334, "symmetry": "B3u (∥ a)", "relative_intensity": 1, "raman_active": false, "kinetic_energy": "O 41%, Ge 33%, Y 15%", "motion": "bends Ge₄O₁₂ groups"}, {"frequency_cm-1": 357, "symmetry": "Au", "relative_intensity": null, "raman_active": false, "kinetic_energy": "O 74%", "motion": "bends Ge₄O₁₂ groups"}, {"frequency_cm-1": 369, "symmetry": "B1g", "relative_intensity": null, "raman_active": true, "kinetic_energy": "O 97%", "motion": "bends Ge₄O₁₂ groups"}, {"frequency_cm-1": 377, "symmetry": "B1u (∥ c)", "relative_intensity": 0, "raman_active": false, "kinetic_energy": "O 90%", "motion": "bends Ge₄O₁₂ groups"}, {"frequency_cm-1": 386, "symmetry": "B2u (∥ b)", "relative_intensity": 36, "raman_active": false, "kinetic_energy": "O 85%", "motion": "bends Ge₄O₁₂ groups"}, {"frequency_cm-1": 389, "symmetry": "B1g", "relative_intensity": null, "raman_active": true, "kinetic_energy": "O 96%", "motion": "bends Ge₄O₁₂ groups"}, {"frequency_cm-1": 397, "symmetry": "B2g", "relative_intensity": null, "raman_active": true, "kinetic_energy": "O 90%", "motion": "bends Ge₄O₁₂ groups"}, {"frequency_cm-1": 397, "symmetry": "B3u (∥ a)", "relative_intensity": 46, "raman_active": false, "kinetic_energy": "O 78%, Ca 19%", "motion": "bends Ge₄O₁₂ groups"}, {"frequency_cm-1": 402, "symmetry": "B3g", "relative_intensity": null, "raman_active": true, "kinetic_energy": "O 87%", "motion": "bends Ge₄O₁₂ groups"}, {"frequency_cm-1": 409, "symmetry": "B1u (∥ c)", "relative_intensity": 3, "raman_active": false, "kinetic_energy": "O 84%", "motion": "bends Ge₄O₁₂ groups"}, {"frequency_cm-1": 410, "symmetry": "Ag", "relative_intensity": null, "raman_active": true, "kinetic_energy": "O 82%, Ge 18%", "motion": "bends Ge₄O₁₂ groups"}, {"frequency_cm-1": 416, "symmetry": "B1u (∥ c)", "relative_intensity": 0, "raman_active": false, "kinetic_energy": "O 66%, Ge 30%", "motion": "bends Ge₄O₁₂ groups"}, {"frequency_cm-1": 429, "symmetry": "B3u (∥ a)", "relative_intensity": 1, "raman_active": false, "kinetic_energy": "O 70%", "motion": "bends Ge₄O₁₂ groups"}, {"frequency_cm-1": 431, "symmetry": "B2u (∥ b)", "relative_intensity": 12, "raman_active": false, "kinetic_energy": "O 73%", "motion": "bends Ge₄O₁₂ groups"}, {"frequency_cm-1": 459, "symmetry": "Ag", "relative_intensity": null, "raman_active": true, "kinetic_energy": "O 94%", "motion": "bends Ge₄O₁₂ groups"}, {"frequency_cm-1": 470, "symmetry": "B3g", "relative_intensity": null, "raman_active": true, "kinetic_energy": "O 93%", "motion": "bends Ge₄O₁₂ groups"}, {"frequency_cm-1": 476, "symmetry": "B2g", "relative_intensity": null, "raman_active": true, "kinetic_energy": "O 97%", "motion": "bends Ge₄O₁₂ groups"}, {"frequency_cm-1": 495, "symmetry": "B1u (∥ c)", "relative_intensity": 0, "raman_active": false, "kinetic_energy": "O 97%", "motion": "stretches Ge–O symmetrically"}, {"frequency_cm-1": 496, "symmetry": "Ag", "relative_intensity": null, "raman_active": true, "kinetic_energy": "O 96%", "motion": "stretches Ge–O symmetrically"}, {"frequency_cm-1": 499, "symmetry": "B3u (∥ a)", "relative_intensity": 5, "raman_active": false, "kinetic_energy": "O 83%, Ge 17%", "motion": "stretches Ge–O"}, {"frequency_cm-1": 501, "symmetry": "B2u (∥ b)", "relative_intensity": 2, "raman_active": false, "kinetic_energy": "O 76%, Ge 24%", "motion": "stretches Ge–O"}, {"frequency_cm-1": 504, "symmetry": "B3g", "relative_intensity": null, "raman_active": true, "kinetic_energy": "O 72%, Ge 28%", "motion": "stretches Ge–O"}, {"frequency_cm-1": 511, "symmetry": "Ag", "relative_intensity": null, "raman_active": true, "kinetic_energy": "O 89%", "motion": "bends Ge₄O₁₂ groups"}, {"frequency_cm-1": 515, "symmetry": "Au", "relative_intensity": null, "raman_active": false, "kinetic_energy": "O 83%", "motion": "bends Ge₄O₁₂ groups"}, {"frequency_cm-1": 516, "symmetry": "B2g", "relative_intensity": null, "raman_active": true, "kinetic_energy": "O 78%, Ge 22%", "motion": "stretches Ge–O"}, {"frequency_cm-1": 531, "symmetry": "B1u (∥ c)", "relative_intensity": 24, "raman_active": false, "kinetic_energy": "O 66%, Ge 32%", "motion": "stretches Ge–O"}, {"frequency_cm-1": 532, "symmetry": "Ag", "relative_intensity": null, "raman_active": true, "kinetic_energy": "O 65%, Ge 35%", "motion": "stretches Ge–O"}, {"frequency_cm-1": 700, "symmetry": "B1g", "relative_intensity": null, "raman_active": true, "kinetic_energy": "O 92%", "motion": "stretches Ge–O"}, {"frequency_cm-1": 714, "symmetry": "Au", "relative_intensity": null, "raman_active": false, "kinetic_energy": "O 91%", "motion": "stretches Ge–O antisymmetrically"}, {"frequency_cm-1": 715, "symmetry": "B2u (∥ b)", "relative_intensity": 58, "raman_active": false, "kinetic_energy": "O 90%", "motion": "stretches Ge–O"}, {"frequency_cm-1": 716, "symmetry": "B3g", "relative_intensity": null, "raman_active": true, "kinetic_energy": "O 89%", "motion": "stretches Ge–O"}, {"frequency_cm-1": 739, "symmetry": "B3u (∥ a)", "relative_intensity": 83, "raman_active": false, "kinetic_energy": "O 87%", "motion": "stretches Ge–O"}, {"frequency_cm-1": 747, "symmetry": "B1g", "relative_intensity": null, "raman_active": true, "kinetic_energy": "O 89%", "motion": "stretches Ge–O"}, {"frequency_cm-1": 772, "symmetry": "B2g", "relative_intensity": null, "raman_active": true, "kinetic_energy": "O 88%", "motion": "stretches Ge–O"}, {"frequency_cm-1": 775, "symmetry": "Au", "relative_intensity": null, "raman_active": false, "kinetic_energy": "O 85%", "motion": "stretches Ge–O"}, {"frequency_cm-1": 777, "symmetry": "B1u (∥ c)", "relative_intensity": 100, "raman_active": false, "kinetic_energy": "O 80%, Ge 20%", "motion": "stretches Ge–O antisymmetrically"}, {"frequency_cm-1": 786, "symmetry": "B2u (∥ b)", "relative_intensity": 13, "raman_active": false, "kinetic_energy": "O 84%, Ge 16%", "motion": "stretches Ge–O antisymmetrically"}, {"frequency_cm-1": 794, "symmetry": "B1g", "relative_intensity": null, "raman_active": true, "kinetic_energy": "O 80%, Ge 20%", "motion": "stretches Ge–O antisymmetrically"}, {"frequency_cm-1": 810, "symmetry": "B3u (∥ a)", "relative_intensity": 0, "raman_active": false, "kinetic_energy": "O 83%, Ge 17%", "motion": "stretches Ge–O antisymmetrically"}, {"frequency_cm-1": 822, "symmetry": "B3g", "relative_intensity": null, "raman_active": true, "kinetic_energy": "O 88%", "motion": "stretches Ge–O"}, {"frequency_cm-1": 827, "symmetry": "B3g", "relative_intensity": null, "raman_active": true, "kinetic_energy": "O 89%", "motion": "stretches Ge–O"}, {"frequency_cm-1": 827, "symmetry": "Au", "relative_intensity": null, "raman_active": false, "kinetic_energy": "O 88%", "motion": "stretches Ge–O"}, {"frequency_cm-1": 828, "symmetry": "B2g", "relative_intensity": null, "raman_active": true, "kinetic_energy": "O 88%", "motion": "stretches Ge–O"}, {"frequency_cm-1": 830, "symmetry": "B2u (∥ b)", "relative_intensity": 4, "raman_active": false, "kinetic_energy": "O 92%", "motion": "stretches Ge–O"}, {"frequency_cm-1": 830, "symmetry": "B1g", "relative_intensity": null, "raman_active": true, "kinetic_energy": "O 100%", "motion": "stretches Ge–O"}, {"frequency_cm-1": 837, "symmetry": "B1u (∥ c)", "relative_intensity": 5, "raman_active": false, "kinetic_energy": "O 90%", "motion": "stretches Ge–O symmetrically"}, {"frequency_cm-1": 837, "symmetry": "Ag", "relative_intensity": null, "raman_active": true, "kinetic_energy": "O 89%", "motion": "stretches Ge–O"}, {"frequency_cm-1": 838, "symmetry": "Au", "relative_intensity": null, "raman_active": false, "kinetic_energy": "O 93%", "motion": "stretches Ge–O"}, {"frequency_cm-1": 839, "symmetry": "B3u (∥ a)", "relative_intensity": 3, "raman_active": false, "kinetic_energy": "O 96%", "motion": "stretches Ge–O"}, {"frequency_cm-1": 848, "symmetry": "Ag", "relative_intensity": null, "raman_active": true, "kinetic_energy": "O 88%", "motion": "stretches Ge–O"}, {"frequency_cm-1": 851, "symmetry": "B2g", "relative_intensity": null, "raman_active": true, "kinetic_energy": "O 91%", "motion": "stretches Ge–O"}]}, "ground_state": {"method": "r²SCAN", "program": "dft", "energy_above_hull_meV_per_atom": 14, "magnetic_order": "none"}, "notes_on_the_results": {"notes": ["The second strongest line, at 739 cm⁻¹, is 83% as strong as the strongest, so a small error could make them change places.", "The Born charges, as means over directions and each element's atoms, are 2.50 for Ca, 3.92 for Y, 3.44 for Ge and −2.01 for O. A line's dipole needn't follow from the mean Born charges, since their principal values run from 3.09 to 4.49 for Y and from −3.03 to −1.18 for O."]}, "run_times": {"this_property": ["r²SCAN DFPT Γ-point phonons, permittivity and Born charges with their ground state (38 atoms, 24 k-points, further k-points of its own for the field's response): 3.4 min on 16 vCPUs (Intel Xeon)."]}}